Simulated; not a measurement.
{"host": "amorphous Ta₄₀W₃₅Si₂₅", "what": "The cells of an amorphous conductor, as hosts for diffusing guests.", "lab_check": "Only four hosts' densities were compared with measured ones, and with no pass mark. The main method's was 3% under that of Ta–Si–N (from Pokela et al.'s atomic density, 1991), 7% over that of Ni–P (Ogi et al., 2002), 0.2% under that of CuZr (as quoted in arXiv:2508.11989), and 3% under that of Pd₄Si (as quoted by Rodríguez et al., 2022).", "method": "Plane-wave PAW r²SCAN, with a Gaussian smearing of 0.1 eV. The lattices and values are on a shifted 2×2×2 mesh, and the atoms were last relaxed at the one k-point (¼, ¼, ¼). PBEsol's and RPBE's densities only scale those cells to the same pressure. The states at the Fermi level are a mean over 0.5 eV, of both spins. Neighbours lie within 0.45 Å of the sum of the two covalent radii.", "cells": "3 periodic cells with no surface, chosen from four or five for a low energy and no strong Bragg peak, though so small a cell can be partly ordered or demixed. Learned potentials quenched them from the melt (NEP89, under 1 GPa, at about 4 and 60 K/ps). The learned PET-MAD-S 1.6 annealed each briefly and kept whichever of 570 or more local disturbances, swaps of unlike atoms among them, lowered it, and r²SCAN relaxed it to about zero stress. Such a glass can still settle further, and a deposited film can be more porous, less pure or crystalline.", "atoms_in_a_cell": {"Si": 25, "Ta": 40, "W": 35}, "in_r²SCAN_without_spin": {"density_g_cm3": 14.7, "one_cell's_rough_bulk_modulus_GPa": 240, "states_at_the_Fermi_level_per_eV_and_atom": 0.52, "mean_Bader_charges_e": {"Si": -0.92, "Ta": 0.78, "W": -0.23}}, "density_g_cm3": {"r²SCAN": 14.7, "PBEsol": 14.89, "RPBE": 14.27}, "neighbours_in_r²SCAN": {"Si around Si": {"count": 0.35, "mean_Å": 2.51}, "Ta around Si": {"count": 5.43, "mean_Å": 2.73}, "W around Si": {"count": 3.55, "mean_Å": 2.65}, "Si around Ta": {"count": 3.39, "mean_Å": 2.73}, "Ta around Ta": {"count": 5.65, "mean_Å": 3.17}, "W around Ta": {"count": 5.48, "mean_Å": 3.04}, "Si around W": {"count": 2.53, "mean_Å": 2.65}, "Ta around W": {"count": 6.26, "mean_Å": 3.04}, "W around W": {"count": 4.27, "mean_Å": 2.9}}, "cells_in_r²SCAN_Å": [{"lattice": [[11.501, 0.249, -0.151], [0.249, 11.944, -0.035], [-0.151, -0.037, 11.841]], "atoms": "Si 7.32 2.65 8.49; Si 1.76 3.79 4.04; Si 1.77 11.77 9.32; Si 1.16 10.59 5.67; Si 10.39 8.68 -0.11; Si 1.32 11.68 1.66; Si 4.13 6.80 3.82; Si 8.97 5.80 7.66; Si 5.67 10.97 11.41; Si 0.95 3.68 1.30; Si 7.50 10.36 5.32; Si 11.05 3.38 10.74; Si 8.92 3.36 1.42; Si 7.37 8.05 2.25; Si 5.85 11.32 7.82; Si 4.95 4.67 8.40; Si 8.91 5.37 11.62; Si 2.40 1.67 7.81; Si 9.07 0.18 11.35; Si 1.20 7.34 3.08; Si 2.71 7.12 10.92; Si 9.46 0.23 7.56; Si 3.59 9.05 2.46; Si 5.45 2.27 5.26; Si 9.35 1.13 2.97; Ta 4.91 8.45 0.22; Ta 8.75 5.81 2.41; Ta 2.93 9.44 9.73; Ta 7.13 0.34 9.73; Ta 0.18 5.67 7.21; Ta 11.44 6.42 0.77; Ta 5.63 10.79 2.13; Ta 9.64 10.18 9.68; Ta 6.78 4.21 6.49; Ta 8.79 7.97 4.71; Ta 1.65 1.62 11.31; Ta 3.34 10.94 0.44; Ta 9.41 2.15 5.34; Ta 7.37 0.97 1.13; Ta 3.08 8.92 5.11; Ta 4.67 5.40 11.04; Ta 9.72 3.30 7.94; Ta 7.95 9.81 0.23; Ta 5.18 11.53 5.31; Ta 10.83 1.72 0.87; Ta 4.36 4.18 3.83; Ta 0.38 7.86 9.87; Ta 10.71 1.09 9.59; Ta 4.94 1.88 7.79; Ta 10.46 10.91 1.53; Ta 8.54 2.79 10.79; Ta 7.27 5.18 9.52; Ta 5.81 8.72 4.37; Ta 3.12 11.15 7.18; Ta 7.09 7.39 7.01; Ta 1.50 8.68 0.77; Ta 10.55 5.64 9.62; Ta 7.36 3.45 3.58; Ta 0.26 0.68 4.04; Ta 6.46 9.37 9.54; Ta 4.52 6.45 6.34; Ta 2.93 6.15 1.56; Ta 10.05 10.98 5.07; Ta 2.33 1.87 2.39; Ta 3.05 3.92 6.63; W 8.18 10.33 2.94; W 7.29 0.83 6.62; W 3.25 3.22 9.66; W 8.59 7.62 9.67; W 0.10 8.20 5.35; W 0.23 0.77 6.96; W 2.13 6.05 5.19; W 5.67 5.95 1.88; W 11.15 5.97 3.98; W 5.74 2.83 10.45; W 10.26 8.36 2.47; W 9.16 5.05 5.29; W 7.20 0.65 4.01; W 4.63 1.29 0.25; W 4.80 7.32 9.18; W 0.25 3.19 5.95; W 6.64 6.15 4.36; W 10.11 8.11 7.39; W 3.94 0.24 9.72; W 6.47 3.65 1.02; W 7.14 6.99 -0.11; W 2.91 1.62 5.21; W 1.02 9.80 3.35; W 1.58 4.78 11.06; W 2.60 5.86 8.65; W 10.77 3.56 3.09; W 8.26 10.02 7.55; W 0.81 3.32 8.70; W 4.98 1.55 2.91; W 3.68 3.65 0.89; W 4.95 9.12 7.21; W 3.16 11.41 3.56; W 0.43 10.72 11.17; W 0.18 10.16 8.03; W 1.93 8.13 7.47"}, {"lattice": [[11.656, -0.314, 0.078], [-0.308, 11.927, -0.034], [0.075, -0.033, 11.674]], "atoms": "Si 5.49 2.32 10.21; Si 2.74 11.02 11.41; Si 5.42 8.58 1.29; Si 7.99 0.19 9.98; Si 0.46 0.92 10.11; Si 7.13 10.26 4.97; Si 2.59 6.93 9.97; Si 2.62 4.00 0.65; Si 9.74 8.80 7.89; Si 10.36 6.34 11.37; Si 9.28 0.87 7.62; Si 11.37 9.06 5.06; Si 5.81 3.75 3.40; Si 10.62 7.53 1.78; Si 1.20 9.38 9.90; Si 9.52 10.01 1.13; Si 1.15 2.83 5.98; Si 5.87 8.83 8.75; Si 3.04 7.29 5.84; Si 3.48 0.41 4.17; Si 9.55 4.88 9.36; Si 4.05 4.31 7.19; Si 7.16 5.65 7.19; Si 10.23 6.86 4.67; Si 8.50 1.07 2.71; Ta 3.81 2.86 5.01; Ta 6.29 3.25 6.09; Ta 3.98 7.54 3.46; Ta 7.63 8.05 6.43; Ta 6.75 1.37 8.04; Ta 5.21 5.80 5.25; Ta 3.97 9.02 10.57; Ta 3.29 1.60 11.16; Ta 0.55 10.09 7.32; Ta 0.61 2.33 0.60; Ta 4.79 10.25 3.52; Ta 3.74 4.51 9.87; Ta 6.60 1.15 0.54; Ta 2.35 9.77 4.92; Ta 6.06 1.17 3.52; Ta 7.02 9.81 11.01; Ta 9.64 10.74 6.01; Ta 0.13 11.06 0.08; Ta 10.97 4.39 4.76; Ta 0.39 5.31 1.70; Ta 8.11 7.19 9.33; Ta 7.31 10.63 7.70; Ta 5.04 8.92 6.05; Ta 9.60 0.82 0.21; Ta 10.63 2.45 9.52; Ta 1.30 2.61 3.41; Ta 0.85 5.02 10.50; Ta 9.16 5.55 2.41; Ta 8.88 3.43 7.07; Ta 10.17 8.83 10.58; Ta 1.75 2.76 8.69; Ta 9.21 8.89 3.55; Ta 6.10 5.98 2.05; Ta 3.35 6.57 0.73; Ta 8.02 2.78 10.29; Ta 2.17 0.05 2.10; Ta 1.18 7.37 3.54; Ta 10.93 0.01 2.72; Ta 7.27 10.60 2.18; Ta -0.05 7.28 8.93; W 10.03 3.90 0.14; W 6.32 4.39 9.07; W 0.09 1.02 7.46; W 7.72 3.30 1.58; W 10.52 1.60 5.15; W 5.04 11.64 10.04; W 4.84 6.64 8.08; W 5.37 0.11 5.84; W 2.04 11.63 9.07; W 9.87 11.08 9.23; W 7.99 5.69 4.88; W 8.36 3.22 4.19; W 3.56 4.83 2.86; W 3.89 2.17 2.13; W 2.62 0.68 6.54; W 4.26 1.96 8.11; W 4.71 11.16 1.07; W 0.22 9.80 2.58; W 2.10 5.09 5.08; W 10.39 2.75 2.50; W 6.67 8.04 3.67; W 11.50 4.25 7.53; W 2.12 5.78 7.84; W 5.35 4.02 0.39; W 0.97 7.88 0.22; W 5.74 6.88 10.80; W 2.74 8.54 7.96; W 7.86 5.36 11.37; W 9.71 6.16 7.06; W 4.12 10.83 7.77; W 0.51 7.32 6.26; W 8.04 7.85 0.86; W 2.76 9.31 1.69; W 7.98 0.85 5.48; W 0.52 11.89 4.81"}, {"lattice": [[11.924, -0.326, -0.054], [-0.33, 11.863, 0.076], [-0.057, 0.079, 11.494]], "atoms": "Si 9.34 6.54 9.42; Si 10.77 3.60 0.80; Si 10.98 4.10 4.55; Si 10.17 11.35 3.36; Si 3.88 0.71 1.85; Si 5.54 3.94 6.45; Si 0.49 2.33 1.73; Si 5.04 8.91 10.32; Si 8.21 1.39 10.13; Si -0.10 11.11 5.60; Si 2.75 9.34 8.97; Si 7.95 3.24 3.35; Si 9.56 4.59 7.94; Si 4.22 8.77 5.71; Si 2.61 5.15 3.90; Si 5.86 7.05 0.58; Si 4.58 3.84 4.26; Si 11.52 6.81 3.55; Si 2.08 5.41 8.05; Si 1.94 10.50 1.69; Si -0.01 1.30 8.24; Si -0.10 11.56 10.04; Si 2.31 6.11 1.34; Si 8.77 9.63 11.14; Si 7.43 10.02 7.52; Ta 9.49 8.30 7.43; Ta 8.95 4.13 10.50; Ta -0.22 6.77 8.15; Ta 9.44 11.04 8.97; Ta 7.81 9.91 3.46; Ta 8.93 -0.21 1.06; Ta 0.20 10.05 8.01; Ta 8.87 3.21 5.75; Ta 9.84 5.96 5.84; Ta 2.09 2.69 8.96; Ta 4.89 10.36 8.04; Ta 5.68 2.75 2.18; Ta 0.13 9.70 3.49; Ta 10.92 1.55 10.80; Ta 1.42 4.05 11.46; Ta 10.90 8.57 10.25; Ta 4.52 7.16 8.47; Ta 9.48 5.31 2.58; Ta 7.18 3.18 8.24; Ta 4.48 4.27 8.73; Ta 4.24 5.18 11.48; Ta 3.93 11.08 11.20; Ta 6.59 9.46 0.94; Ta 6.84 8.09 5.88; Ta 4.23 6.12 5.81; Ta 1.31 0.52 3.42; Ta -0.04 3.84 6.98; Ta 3.60 8.31 1.01; Ta 11.20 6.01 0.03; Ta 2.91 3.18 2.14; Ta 10.77 1.07 5.74; Ta 5.70 10.99 5.42; Ta 1.77 7.14 10.19; Ta 11.30 10.71 0.97; Ta 2.29 7.77 3.90; Ta 2.49 10.67 6.10; Ta 7.31 8.24 9.31; Ta 6.90 5.26 4.55; Ta 7.76 0.66 7.17; Ta 1.82 0.85 0.16; W 9.38 7.94 4.29; W 0.68 8.15 1.35; W 5.21 8.57 3.33; W 1.16 3.05 4.36; W 5.77 11.68 2.90; W 7.32 7.27 2.77; W 6.35 0.69 0.40; W 1.67 1.29 6.38; W 1.43 9.89 10.89; W 6.35 2.04 5.00; W 8.39 0.67 4.15; W 7.17 5.79 7.28; W 7.06 4.92 1.36; W 2.21 7.88 7.06; W -0.09 8.47 5.82; W 4.50 1.33 6.97; W 6.35 3.27 10.86; W 2.75 0.04 8.83; W 9.14 10.46 5.76; W 3.84 1.32 4.37; W 6.67 5.69 9.98; W 0.41 4.97 2.51; W 9.76 2.16 8.28; W 1.02 5.87 5.60; W 10.36 2.17 3.02; W 3.92 2.31 11.18; W 6.80 10.91 9.98; W 5.49 1.15 9.31; W 2.89 3.68 6.28; W 4.63 5.85 2.64; W 11.61 4.11 9.53; W 8.44 6.93 0.19; W 9.87 8.44 1.76; W 8.44 2.41 1.11; W 3.46 10.43 3.59"}], "run_times": ["r²SCAN relaxations of a host's cell, and its pressures in PBEsol and RPBE, in the DFT code, 4 runs (100 atoms): 552 to 676 s each on 16 vCPUs (AMD EPYC).", "a search for open vacancies on the learned potential PET-MAD-S 1.6, 3 runs (100 atoms): 1,263 to 1,767 s each on 8 vCPUs (AMD EPYC, Intel Xeon).", "a search for paths on the learned potential PET-MAD-S 1.6, 3 runs (99 atoms): 2,026 to 2,639 s each on 4 vCPUs (AMD EPYC).", "r²SCAN relaxations and elastic bands in the DFT code, for a hop into a vacancy, 2 runs (99 atoms): 34 to 38 s each on one H100.", "r²SCAN relaxations and elastic bands in the DFT code, for a hop into a vacancy, 10 runs (99 atoms): 30 to 62 s each on one H200.", "searches for lower electronic states, and single points in r²SCAN, PBEsol and RPBE, in the DFT code, 2 runs (100 atoms): 38 to 43 s each on one H200.", "searches for lower electronic states, and single points in r²SCAN, PBEsol and RPBE, in the DFT code (100 atoms): 45 s on one H100.", "r²SCAN relaxations at two volumes in the DFT code (100 atoms): 13 s on one H200."]}